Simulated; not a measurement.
{"formula": "PrOBr", "space_group": "P4/nmm", "property": "point defect", "of": {"defect": "F on O's site"}, "method": {"name": "HSE06 supercell at one k-point, with the atoms held where r²SCAN+rVV10 left them after a search in PBEsol, and corrected for its size", "program": "VASP 6.6.1, with our DFT code for the band gap and the permittivities, and pydefect 0.10.1 for the correction"}, "notes": ["Charges from +1 to −1 were calculated, in a supercell of 48 atoms whose images lie 11.0 Å apart. There, at one mean-value k-point, away from Γ, VASP relaxed eleven defect structures with PBEsol, and then, with r²SCAN+rVV10, the best at each charge that the defect held. A relaxation stops, often at its first step in the second functional, once it is predicted to gain under 4 meV more in the first or 8 meV in the second, and that gain is counted. One that runs out of steps may have up to 50 meV left. The size correction (after Kumagai and Oba) uses a static permittivity of 10.6 to 13.8 by axis.", "Only the nearest neighbours are listed, so longer bonds may be left out.", "The remaining notes are on the crystal's structure and ground state.", "Pr is calculated as trivalent, with its 4f electrons held in the core, so their moment and levels are left out. Its PAW file is pslibrary's, regenerated with an added f projector that was set by agreement with VASP.", "Pr's filled 4f level can really lie above the anions' bands, and narrow the gap greatly.", "The gap in r²SCAN+rVV10 is usually too narrow, unless a real 4f level lies inside it."], "caution": "Some of these results are doubtful; see the notes after them.", "structure": {"origin_choice": 2, "cell": {"a": 4.107, "c": 7.364}, "sites": [["Pr", "2c", 0.25, 0.25, 0.1613], ["O", "2a", 0.75, 0.25, 0], ["Br", "2c", 0.25, 0.25, 0.636]], "relaxed_in": "r²SCAN+rVV10", "starting_structure": "a measured one from the Crystallography Open Database"}, "values": {"host_band_gap_eV": 5.53, "stable_charges": [1, -1], "further_charges_may_be_stable": true, "transition_levels": [{"charges": "+1/-1", "above_valence_band_eV": 5.31, "below_conduction_band_eV": 0.21}]}, "ground_state": {"method": "r²SCAN+rVV10", "program": "our DFT code", "energy_above_hull_meV_per_atom": 0, "magnetic_order_without_4f_moments": "none"}, "notes_on_the_results": {"notes": ["VASP then ran HSE06 on four of the defect's structures and on the perfect cell, with the atoms held. Those are the states that were stable in r²SCAN or might become so, and the hybrid hasn't tested any other charge. The valence-band top is the perfect cell's highest level, moved by r²SCAN's step from its k-point to the true top, and the gap of 5.5 eV is HSE06's by our DFT code. The 4f electrons of Pr are held in the core, so any band edge, level or trapping that they would bring is left out.", "As the Fermi level rises through the gap, the defect's charge goes from +1 to −1. (+1/−1) lies 5.31 eV above the valence-band top and 0.21 eV below the conduction-band bottom. It takes more than one electron at once, but there the charge 0 lies 0.10 eV higher, so near that a negative U isn't shown.", "Counting from the valence-band top, the study from r²SCAN+rVV10's energies, in the same gap, has (+1/0) at 5.32 eV. That study's energy at a charge of 0 isn't plain r²SCAN's, whose self-interaction tends to spread a carrier. The trapped electron's energy is taken from its orbital, as calculated in the same structure without that carrier.", "At a charge of +1, it has 4 Pr at 2.49 Å and 4 O at 2.86 Å, where O had 4 Pr at 2.37 Å and 4 O at 2.90 Å. At a charge of −1, it has 2 Pr at 2.28 Å and 1 Br at 2.56 Å, where O had 4 Pr at 2.37 Å (of which 2 Pr are now 2.94 to 4.07 Å away), and lies 1.7 Å off the site, and one Br atom has moved 0.9 Å away from the defect's site.", "No starting structure put a second electron into the first one's distortion, so a state with two may lie lower than any here, which would deepen its level or add one.", "HSE06 often makes so wide a gap too narrow, by a few tenths of an eV or, in the widest, by over 2 eV, so levels may lie further from one edge or both than is given, and one just inside the true gap may be missed."], "on_the_method": {"known_error": "Twenty donors' levels were 0.13 eV from measured ones on average, but the eight deeper than 0.1 eV were 0.3 off and the worst 1.2."}}, "run_times": {"this_property": ["Our DFT code, r²SCAN single point, 2 runs (6 atoms): 6 s (64 k-points) and 9 s (294 k-points) on 4 vCPUs (AMD EPYC).", "Our DFT code, r²SCAN single point with band energies, 3 runs (6 atoms): from 5 s (144 k-points, bands at 4 k-points) to 8 s (64 k-points, bands at 66 k-points) on 4 vCPUs (AMD EPYC), summing to 20 s.", "Our DFT code, HSE06 single point with band energies (6 atoms, 75 k-points, bands at 3 k-points): 34 s on 16 vCPUs (AMD EPYC).", "Our DFT code, r²SCAN DFPT Γ-point phonons, permittivity and Born charges with their ground state (6 atoms, 64 k-points, 64-point k-mesh for the field's response in a reduced basis, 288-point k-mesh for the sum of the electric susceptibility): 91 s on 4 vCPUs (AMD EPYC).", "pydefect, finite-size charge corrections, 15 runs: 2 to 3 s each on 4 vCPUs (AMD EPYC), summing to 34 s.", "Its runs, timed or not, include those on the perfect crystal, and the semilocal search for the defect's structures."]}}